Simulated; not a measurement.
{"formula": "V3Sn", "space_group": "Pm-3n", "property": "a calculation that gave no result", "of": {"calculation": "a core-hole calculation", "settings": {"element": "Sn"}}, "method": {"name": "a core-hole calculation in r²SCAN, for the crystal as relaxed in r²SCAN", "program": "VASP 6.6.1"}, "notes": ["The remaining notes are on the crystal's structure and ground state.", "r²SCAN can give a metal moments that are too large, or that the real one lacks, and can choose the wrong order.", "r²SCAN's large moments on V made several metals' volumes over 5% too large in our tests."], "caution": "The crystal's structure or ground state is in some doubt; see the notes after the results.", "structure": {"cell": {"a": 5.027}, "sites": [["V", "6c", 0.25, 0, 0.5], ["Sn", "2a", 0, 0, 0]], "relaxed_in": "r²SCAN", "starting_structure": "a measured one from the Crystallography Open Database"}, "ground_state": {"method": "r²SCAN", "program": "our DFT code", "energy_above_hull_meV_per_atom": 0, "magnetic_order": "antiferromagnetic"}, "notes_on_the_results": {"notes": ["The electrons did not reach self-consistency.", "The remaining notes are on the crystal's structure and ground state.", "In its magnetic order, a distortion strains the crystal by up to 0.3% and shifts atoms by up to 0.04 Å, which is averaged out in the structure that is given.", "Spin–orbit coupling takes the ground state's density of states at the Fermi level from 0.18 to 0.30 per eV per atom."]}, "run_times": {"this_calculation": ["VASP, r²SCAN ground state with its core levels, with its SCF unconverged (8 atoms, 686 k-points, spin-polarised): 72 min on 16 vCPUs (Intel Xeon)."]}}